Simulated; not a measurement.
{"formula": "La2Si2O7", "space_group": "P2_1/c", "property": "Raman spectrum", "method": {"name": "harmonic modes at Γ, from force constants, Born charges and Raman tensors by perturbation theory in r²SCAN, with Placzek's formula for a powder's areas at 532 nm and 300 K, off resonance", "program": "The DFT code, with our own scripts for the modes, their symmetries and their areas", "known_error": "In our tests on 40 insulators, half of 110 measured Raman lines were met within 1.4%, and nine in ten within 7%; the line of largest area was the one that is measured strongest in 8 of 10 crystals (whose spectra we took from memory), and no efficiency was set against a measured one."}, "notes": ["Strongest means of largest area. Widths aren't calculated, and a narrow line may stand taller.", "Only a few kinds of bond are examined in naming a mode's motion, so it may also stretch others.", "The remaining notes are on the crystal's structure and ground state.", "The gap in r²SCAN is typically 20 to 30% too narrow, by our tests."], "caution": "Some of these results are doubtful; see the notes after them.", "structure": {"cell": {"a": 5.444, "b": 8.794, "c": 14.23, "beta": 112.09}, "sites": [["La", "4e", 0.0201, 0.189, 0.2673], ["La", "4e", 0.346, 0.1097, 0.5891], ["Si", "4e", 0.2945, 0.7431, 0.028], ["Si", "4e", 0.4113, 0.5094, 0.6795], ["O", "4e", 0.0754, 0.6529, 0.0598], ["O", "4e", 0.2277, 0.7339, 0.9077], ["O", "4e", 0.2462, 0.5856, 0.7417], ["O", "4e", 0.2738, 0.035, 0.7538], ["O", "4e", 0.3345, 0.1683, 0.1734], ["O", "4e", 0.3315, 0.5821, 0.5668], ["O", "4e", 0.4294, 0.1445, 0.4208]], "relaxed_in": "r²SCAN", "starting_structure": "a calculated one from the Materials Project"}, "values": {"lines_allowed_by_symmetry": 66, "strongest_line_cm-1": 315, "strongest_line_percent_of_area": 8, "strongest_line_efficiency_1e-9_per_cm_per_sr": 20, "total_efficiency_1e-9_per_cm_per_sr": 270, "lines": [{"frequency_cm-1": 61, "symmetry": "Ag", "area_percent_of_strongest": 28, "kinetic_energy_and_motion": "La 78%"}, {"frequency_cm-1": 72, "symmetry": "Bg", "area_percent_of_strongest": 4, "kinetic_energy_and_motion": "La 62%, O 27%"}, {"frequency_cm-1": 83, "symmetry": "Ag", "area_percent_of_strongest": 42, "kinetic_energy_and_motion": "La 53%, O 36%"}, {"frequency_cm-1": 86, "symmetry": "Bg", "area_percent_of_strongest": 14, "kinetic_energy_and_motion": "La 61%, O 34%"}, {"frequency_cm-1": 90, "symmetry": "Ag", "area_percent_of_strongest": 51, "kinetic_energy_and_motion": "La 45%, O 41%"}, {"frequency_cm-1": 97, "symmetry": "Ag", "area_percent_of_strongest": 25, "kinetic_energy_and_motion": "La 87%"}, {"frequency_cm-1": 108, "symmetry": "Ag", "area_percent_of_strongest": 8, "kinetic_energy_and_motion": "La 71%, O 21%"}, {"frequency_cm-1": 109, "symmetry": "Bg", "area_percent_of_strongest": "<1", "kinetic_energy_and_motion": "La 76%, O 17%"}, {"frequency_cm-1": 116, "symmetry": "Bg", "area_percent_of_strongest": 6, "kinetic_energy_and_motion": "La 54%, O 33%"}, {"frequency_cm-1": 123, "symmetry": "Bg", "area_percent_of_strongest": 9, "kinetic_energy_and_motion": "O 44%, La 44%"}, {"frequency_cm-1": 123, "symmetry": "Ag", "area_percent_of_strongest": 38, "kinetic_energy_and_motion": "La 64%, O 33%"}, {"frequency_cm-1": 132, "symmetry": "Bg", "area_percent_of_strongest": 1, "kinetic_energy_and_motion": "La 59%, O 31%"}, {"frequency_cm-1": 135, "symmetry": "Ag", "area_percent_of_strongest": 64, "kinetic_energy_and_motion": "O 57%, La 36%"}, {"frequency_cm-1": 147, "symmetry": "Bg", "area_percent_of_strongest": "<1", "kinetic_energy_and_motion": "La 76%, O 19%"}, {"frequency_cm-1": 153, "symmetry": "Ag", "area_percent_of_strongest": 7, "kinetic_energy_and_motion": "O 46%, La 42%"}, {"frequency_cm-1": 158, "symmetry": "Bg", "area_percent_of_strongest": 16, "kinetic_energy_and_motion": "La 56%, O 38%"}, {"frequency_cm-1": 163, "symmetry": "Ag", "area_percent_of_strongest": 56, "kinetic_energy_and_motion": "O 73%, La 24%"}, {"frequency_cm-1": 165, "symmetry": "Bg", "area_percent_of_strongest": 21, "kinetic_energy_and_motion": "O 78%, La 19%; bends Si₂O₇ groups"}, {"frequency_cm-1": 175, "symmetry": "Ag", "area_percent_of_strongest": 3, "kinetic_energy_and_motion": "O 54%, La 35%; stretches La–O"}, {"frequency_cm-1": 187, "symmetry": "Bg", "area_percent_of_strongest": 3, "kinetic_energy_and_motion": "O 60%, Si 21%, La 19%; shifts Si₂O₇ groups"}, {"frequency_cm-1": 192, "symmetry": "Bg", "area_percent_of_strongest": 24, "kinetic_energy_and_motion": "O 88%; bends Si₂O₇ groups"}, {"frequency_cm-1": 196, "symmetry": "Ag", "area_percent_of_strongest": 62, "kinetic_energy_and_motion": "O 70%, Si 19%"}, {"frequency_cm-1": 202, "symmetry": "Ag", "area_percent_of_strongest": 31, "kinetic_energy_and_motion": "O 77%; stretches La–O"}, {"frequency_cm-1": 217, "symmetry": "Bg", "area_percent_of_strongest": 43, "kinetic_energy_and_motion": "O 63%, La 22%, Si 15%"}, {"frequency_cm-1": 226, "symmetry": "Ag", "area_percent_of_strongest": 16, "kinetic_energy_and_motion": "O 65%, Si 22%; stretches La–O"}, {"frequency_cm-1": 239, "symmetry": "Bg", "area_percent_of_strongest": 4, "kinetic_energy_and_motion": "O 71%; stretches La–O"}, {"frequency_cm-1": 242, "symmetry": "Ag", "area_percent_of_strongest": 64, "kinetic_energy_and_motion": "O 76%, La 18%; stretches La–O"}, {"frequency_cm-1": 271, "symmetry": "Ag", "area_percent_of_strongest": 46, "kinetic_energy_and_motion": "O 82%; stretches La–O"}, {"frequency_cm-1": 275, "symmetry": "Bg", "area_percent_of_strongest": 22, "kinetic_energy_and_motion": "O 84%; stretches La–O"}, {"frequency_cm-1": 288, "symmetry": "Bg", "area_percent_of_strongest": 39, "kinetic_energy_and_motion": "O 83%; stretches La–O"}, {"frequency_cm-1": 297, "symmetry": "Ag", "area_percent_of_strongest": 26, "kinetic_energy_and_motion": "O 92%; bends Si₂O₇ groups"}, {"frequency_cm-1": 312, "symmetry": "Bg", "area_percent_of_strongest": 19, "kinetic_energy_and_motion": "O 74%, Si 21%; bends Si₂O₇ groups"}, {"frequency_cm-1": 315, "symmetry": "Ag", "area_percent_of_strongest": 100, "kinetic_energy_and_motion": "O 90%; bends Si₂O₇ groups"}, {"frequency_cm-1": 326, "symmetry": "Ag", "area_percent_of_strongest": 26, "kinetic_energy_and_motion": "O 87%; bends Si₂O₇ groups"}, {"frequency_cm-1": 330, "symmetry": "Bg", "area_percent_of_strongest": 9, "kinetic_energy_and_motion": "O 89%; bends Si₂O₇ groups"}, {"frequency_cm-1": 362, "symmetry": "Bg", "area_percent_of_strongest": 6, "kinetic_energy_and_motion": "O 73%, Si 27%; bends Si₂O₇ groups"}, {"frequency_cm-1": 394, "symmetry": "Bg", "area_percent_of_strongest": 4, "kinetic_energy_and_motion": "O 98%; bends Si₂O₇ groups"}, {"frequency_cm-1": 402, "symmetry": "Ag", "area_percent_of_strongest": 9, "kinetic_energy_and_motion": "O 97%; bends Si₂O₇ groups"}, {"frequency_cm-1": 447, "symmetry": "Bg", "area_percent_of_strongest": 9, "kinetic_energy_and_motion": "O 93%; bends Si₂O₇ groups"}, {"frequency_cm-1": 455, "symmetry": "Ag", "area_percent_of_strongest": 15, "kinetic_energy_and_motion": "O 89%; bends Si₂O₇ groups"}, {"frequency_cm-1": 459, "symmetry": "Ag", "area_percent_of_strongest": 16, "kinetic_energy_and_motion": "O 76%, Si 24%; bends Si₂O₇ groups"}, {"frequency_cm-1": 460, "symmetry": "Bg", "area_percent_of_strongest": 11, "kinetic_energy_and_motion": "O 73%, Si 26%; bends Si₂O₇ groups"}, {"frequency_cm-1": 473, "symmetry": "Bg", "area_percent_of_strongest": 2, "kinetic_energy_and_motion": "O 74%, Si 26%; bends Si₂O₇ groups"}, {"frequency_cm-1": 482, "symmetry": "Ag", "area_percent_of_strongest": 8, "kinetic_energy_and_motion": "O 74%, Si 25%; bends Si₂O₇ groups"}, {"frequency_cm-1": 489, "symmetry": "Ag", "area_percent_of_strongest": 11, "kinetic_energy_and_motion": "O 67%, Si 32%; bends Si₂O₇ groups"}, {"frequency_cm-1": 503, "symmetry": "Bg", "area_percent_of_strongest": "<1", "kinetic_energy_and_motion": "O 76%, Si 23%; bends Si₂O₇ groups"}, {"frequency_cm-1": 534, "symmetry": "Ag", "area_percent_of_strongest": 18, "kinetic_energy_and_motion": "O 69%, Si 30%; bends Si₂O₇ groups"}, {"frequency_cm-1": 542, "symmetry": "Ag", "area_percent_of_strongest": 2, "kinetic_energy_and_motion": "O 80%, Si 19%; bends Si₂O₇ groups"}, {"frequency_cm-1": 557, "symmetry": "Bg", "area_percent_of_strongest": 6, "kinetic_energy_and_motion": "O 79%, Si 19%; bends Si₂O₇ groups"}, {"frequency_cm-1": 567, "symmetry": "Bg", "area_percent_of_strongest": 3, "kinetic_energy_and_motion": "O 77%, Si 20%; bends Si₂O₇ groups"}, {"frequency_cm-1": 731, "symmetry": "Bg", "area_percent_of_strongest": 1, "kinetic_energy_and_motion": "O 68%, Si 32%; stretches Si–O symmetrically"}, {"frequency_cm-1": 735, "symmetry": "Ag", "area_percent_of_strongest": 100, "kinetic_energy_and_motion": "O 67%, Si 33%; stretches Si–O symmetrically"}, {"frequency_cm-1": 844, "symmetry": "Bg", "area_percent_of_strongest": 1, "kinetic_energy_and_motion": "O 69%, Si 31%; stretches Si–O"}, {"frequency_cm-1": 845, "symmetry": "Ag", "area_percent_of_strongest": 16, "kinetic_energy_and_motion": "O 66%, Si 34%; stretches Si–O"}, {"frequency_cm-1": 859, "symmetry": "Ag", "area_percent_of_strongest": 15, "kinetic_energy_and_motion": "O 74%, Si 26%; stretches Si–O"}, {"frequency_cm-1": 867, "symmetry": "Bg", "area_percent_of_strongest": 5, "kinetic_energy_and_motion": "O 71%, Si 29%; stretches Si–O"}, {"frequency_cm-1": 894, "symmetry": "Bg", "area_percent_of_strongest": 3, "kinetic_energy_and_motion": "O 59%, Si 41%; stretches Si–O antisymmetrically"}, {"frequency_cm-1": 898, "symmetry": "Ag", "area_percent_of_strongest": 6, "kinetic_energy_and_motion": "O 60%, Si 40%; stretches Si–O antisymmetrically"}, {"frequency_cm-1": 931, "symmetry": "Ag", "area_percent_of_strongest": 11, "kinetic_energy_and_motion": "O 55%, Si 45%; stretches Si–O antisymmetrically"}, {"frequency_cm-1": 948, "symmetry": "Ag", "area_percent_of_strongest": 8, "kinetic_energy_and_motion": "O 63%, Si 37%; stretches Si–O antisymmetrically"}, {"frequency_cm-1": 960, "symmetry": "Bg", "area_percent_of_strongest": 1, "kinetic_energy_and_motion": "O 58%, Si 42%; stretches Si–O"}, {"frequency_cm-1": 969, "symmetry": "Bg", "area_percent_of_strongest": 7, "kinetic_energy_and_motion": "O 62%, Si 38%; stretches Si–O"}, {"frequency_cm-1": 989, "symmetry": "Ag", "area_percent_of_strongest": 57, "kinetic_energy_and_motion": "O 62%, Si 38%; stretches Si–O"}, {"frequency_cm-1": 997, "symmetry": "Bg", "area_percent_of_strongest": 17, "kinetic_energy_and_motion": "O 60%, Si 40%; stretches Si–O"}, {"frequency_cm-1": 1059, "symmetry": "Ag", "area_percent_of_strongest": 18, "kinetic_energy_and_motion": "O 77%, Si 23%; stretches Si–O antisymmetrically"}, {"frequency_cm-1": 1074, "symmetry": "Bg", "area_percent_of_strongest": 3, "kinetic_energy_and_motion": "O 76%, Si 24%; stretches Si–O antisymmetrically"}], "optical_modes_by_where_symmetry_allows_them": {"Raman": "33Ag + 33Bg", "infrared": "32Au + 31Bu"}, "mean_electronic_permittivity": 3.22}, "ground_state": {"method": "r²SCAN", "program": "dft", "energy_above_hull_meV_per_atom": 5, "magnetic_order": "none"}, "notes_on_the_results": {"notes": ["The line at 735 cm⁻¹ is 100% as strong as the strongest, so a small error could make them change places.", "In the vibration at 315 cm⁻¹, with the largest move of an atom taken as 0.1 Å, the first-order changes of length include −0.07 to +0.08 Å for La–O (2.30 to 2.72 Å long, and changing most at 2.58).", "A separate calculation of its harmonic spectrum, by frozen waves, found no imaginary mode at its own wavevectors.", "The remaining notes are on the crystal's structure and ground state.", "The crystal lies 5 meV per atom above another structure of this formula, in space group P4_1."]}, "run_times": {"this_property": ["r²SCAN DFPT Γ-point phonons, permittivity and Born charges with their ground state (44 atoms, 20 k-points, further k-points of its own for the field's response): 2.6 min on 16 vCPUs (AMD EPYC).", "r²SCAN DFPT Raman tensors and χ⁽²⁾ with their ground state (44 atoms, 12 k-points, 24-point k-mesh for the density and further k-points of its own for the field's response): 3.4 min on 16 vCPUs (Intel Xeon).", "Together these used 95 vCPU-minutes."]}}